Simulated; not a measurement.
{"kind": "the pinning of a ferroelectric domain wall by a point defect", "material": "Hf₀.₅Zr₀.₅O₂ (ordered, in planes that alternate along c)", "phase": "the polar orthorhombic phase (Pca2₁), with its long axis a, its polar and spacer layers of oxygen stacked along b, and its polar axis c. Its non-polar parent is taken as the cubic fluorite", "condition": "on its own relaxed lattice", "wall": "180° wall on (010), with the tetragonal pattern reversed and the polar layers in register, which is locally Pbca", "domains": "B is A under the operation (a,b,−c) about a cation's site of the cubic fluorite. The tetragonal pattern is the oxygen columns' alternating shift along a.", "route": "As the wall moves, the threefold oxygens pass through the cations' plane, into the next tetrahedron along c. A layer that is half switched shears towards the monoclinic phase, and isn't counted as a form of this wall.", "defect": "Be in place of Hf, with a charge of −2", "site": "at (0, 0, 0) of the non-polar parent's cell", "method": "Plane-wave PAW DFT at 0 K, with no applied field and no zero-point energy, in our DFT code, whose builds are named with the runs below. The main method is r²SCAN+rVV10, on whose forces the structures were relaxed. The periodic cell has 168 sites and two walls, and is 35 Å long. Its vectors are held at the clean cell's, midway through a step. The defect repeats every 7.3 Å along the wall, one to 53 Å², and every energy is for that area. A uniform background balances its charge, with no correction. Its images make a charged sheet, whose field can attract a wall that is more polarisable than a domain. One wall was put at 4 places, 5.0 Å apart. At each, the defect began on its own site, wherever the switching had carried that, and its diffusion wasn't searched. Deep in a domain the defect lies 11.3 Å or more from either wall. Each time DFT relaxed it, the learned potential PET-MAD then relaxed 11 shaken copies, and DFT tried the lowest other forms that it found, and those from the wall's other places, if any. PET-MAD also relaxed up to 10 starts each time with one nearby oxygen moved by about 1 Å. DFT tried up to three low forms from those, and any like forms from the other places, short of a hop, which lowered none of the structures. A wall's stated distance leaves out any slide or lean of under a fifth of a step. At its lowest place, the host's moves and any empty site count from a clean cell whose wall lies only about there, which can shift them by 0.1 Å or more. A climbing elastic band joins each place to the next. It began on the clean wall's path, and on another too where PET-MAD found a lower one from other orders of the moving rows. The values in r²SCAN, PBEsol, LDA and HSE06 are single points on the main method's structures, stretched to each one's own lattice, which tend to agree better than separate relaxations would. Our DFT code's energies are on a shifted 2×2×1 k-mesh, at a cutoff of 540 eV (510 in HSE06). Its search for lower electronic states was on for each of those points, which were closed shells, without spin.", "numerical_checks": "For 55 cases in AlN, GaN and ZnO, a cell of 1.5 or 2 times the area, with longer columns, changed 54 bindings by 0.012 eV on average (7% of their mean size, and 0.15 eV at most, though some under 0.04 eV rose by half or more), and one by 0.22 eV, or 46% (GaN's N vacancy with a charge of +3, which took another form in the wider cell). But the barrier through the defect, less the clean wall's, fell in 46 of the 47 that have one, on average by about 100% of its mean size, and in nine enough to change its sign. For three defects in PbTiO₃, at 2.25 times the area, those two changes were 27% and 87%. For six at HfO₂'s Pbca wall, at twice the area, they were 7% and 104%, and for a charged vacancy the second changed sign. At another of HfO₂'s (010) walls three bindings fell by 8 to 38%, most for a charged vacancy that had held the wall partway through a step. So barriers, and such bindings, hold only for the cell that is named. Other walls of fluorites, and the niobates, hadn't been compared so. In 16 cases VASP's bindings on the same structures differed by 4% on average. Three times as many shaken copies changed none of 15 defects in AlN, HfO₂ and PbTiO₃ by over 1 meV, but shakes can miss a lower form altogether. Only fluorites can have had such starts, and the method says if they did. ", "series": ["The 180° wall on (010), with the tetragonal pattern reversed and the polar layers in register, which is locally Pbca, moving so that the threefold oxygens pass through the cations' plane, into the next tetrahedron along c, in Hf₀.₅Zr₀.₅O₂ (ordered, in planes that alternate along c), on its own relaxed lattice, with a defect at (0, 0, 0) of the non-polar parent's cell, in a supercell of 168 sites, changing the defect", "The 180° wall on (010), with the tetragonal pattern reversed and the polar layers in register, which is locally Pbca, moving so that the threefold oxygens pass through the cations' plane, into the next tetrahedron along c, with Be in place of a cation, with a charge of −2, at (0, 0, 0) of the non-polar parent's cell, in a supercell of 168 sites, changing the crystal"], "lab_check": "No measured wall energy, barrier or binding energy was found for HfO₂ or ZrO₂, so these values are unchecked. Of the first twelve 180° walls calculated in Hf₀.₅Zr₀.₅O₂, the main method's lowest is the one that is locally Pbca, which is the one that has been imaged (PMC8814215). That is a weak test, since earlier calculations agree. A preprint's line scans find more La at two of HfO₂'s walls than in the domains (arXiv:2603.15041), and our mark, set beforehand, was that La paired with a vacancy binds by over 0.05 eV at more than half of the walls. It does so at four of the six that were calculated, one of them by only 0.07 eV, and the other two give no binding, since the vacancy hops. That too is weak, as it tests only a sign, and our rule for telling a hop was settled after those runs.", "doubts": ["Some of these results are doubtful; see the notes after them."], "frame": "The wall lies in the xy plane, with the domain A above it and B below, and a step moves it upwards, so that B grows. From the non-polar parent, A's cations are shifted against its anions towards +x, and B's towards −x, and at a 90° wall both towards +z as well. A row is a line of atoms along x.", "meanings": "The binding energy is how far the lowest of the wall's places lies below the defect deep in the domain that it prefers. It's about zero or negative for a defect that repels the wall. The highest climb is the largest rise from any place to a later one as the wall passes, where steps beyond those calculated are taken to have the clean barrier.", "binding_energy_eV": {"r²SCAN+rVV10": 0.009, "r²SCAN": 0.011, "PBEsol": -0.003, "LDA": -0.018, "HSE06": 0.011}, "clean_wall's_barrier_eV": {"r²SCAN+rVV10": 0.743, "r²SCAN": 0.774, "PBEsol": 0.729, "LDA": 0.766, "HSE06": 0.849}, "barrier_of_the_step_through_the_defect_upwards_and_downwards_eV": {"r²SCAN+rVV10": [0.906, 0.853], "r²SCAN": [0.924, 0.893], "PBEsol": [0.868, 0.82], "LDA": [0.904, 0.84], "HSE06": [0.974, 0.964]}, "highest_climb_to_pass_the_defect_upwards_and_downwards_eV": {"r²SCAN+rVV10": [0.906, 0.896], "r²SCAN": [0.924, 0.914], "PBEsol": [0.871, 0.874], "LDA": [0.914, 0.932], "HSE06": [0.974, 0.965]}, "as_the_wall_passes": {"states": ["defect deep in A", "wall 8.8 Å below the defect", "top of band 1", "wall 3.8 Å below the defect", "top of band 2", "wall 1.2 Å above the defect", "top of band 3", "wall 6.3 Å above the defect", "defect deep in B"], "energies_eV": {"r²SCAN+rVV10": [0.0, -0.001, 0.792, -0.009, 0.896, 0.043, 0.884, 0.0, 0.035], "r²SCAN": [0.0, -0.002, 0.824, -0.011, 0.913, 0.02, 0.898, -0.001, 0.02], "PBEsol": [0.0, -0.002, 0.776, -0.011, 0.857, 0.036, 0.86, 0.001, -0.014], "LDA": [0.0, -0.002, 0.811, -0.009, 0.895, 0.056, 0.905, 0.003, -0.027], "HSE06": [0.0, -0.002, 0.906, -0.011, 0.963, 0.0, 0.962, -0.001, 0.012]}}, "in_r²SCAN+rVV10": {"clean_wall_energy_mJ_per_m2": -31, "single_domain": {"lattice_Å": {"a": 5.251, "b": 5.039, "c": 5.063}, "change_of_polarisation_as_the_wall_passes_by_Berry_phases_µC_per_cm2": 134.4}, "deep_in_A": {"Be in place of Hf": {"distances_to_the_nearest_counter_ions_Å": [1.55, 1.58, 1.59, 2.84, 2.93, 3.07, 3.12, 3.15], "Bader_charge": 1.76}, "furthest_move_of_a_host_atom": "O, by 0.31 Å"}, "deep_in_B": {"Be in place of Hf": {"distances_to_the_nearest_counter_ions_Å": [1.62, 1.65, 1.65, 1.76, 3.01, 3.01, 3.21, 3.24], "Bader_charge": 1.76}, "furthest_move_of_a_host_atom": "O, by 0.57 Å"}, "at_the_lowest_of_the_wall's_places": {"Be in place of Hf": {"distances_to_the_nearest_counter_ions_Å": [1.56, 1.57, 1.59, 2.82, 2.92, 3.02, 3.1, 3.18], "Bader_charge": 1.76}, "furthest_move_of_a_host_atom": "O, by 0.30 Å"}}, "from_the_last_filled_level_to_the_first_empty_one_on_the_k-mesh_deep_in_A_deep_in_B_and_at_the_lowest_place_eV": {"about": "The charged sheet bends the bands across this cell, which can narrow these by 1 eV or more, and in a squat cell its images can widen them. So they're neither the crystal's gap nor a lone defect's level.", "r²SCAN+rVV10": [3.61, 3.66, 3.64], "HSE06": [4.61, 4.67, 4.63], "with_the_walls_and_no_defect": {"r²SCAN+rVV10": 4.6, "HSE06": 5.72}}, "structure_in_r²SCAN+rVV10": {"about": "The atoms within 3.9 Å of the defect at the lowest of the wall's places, in Å from it.", "atoms": ["Be 0.000 0.000 0.000", "O 0.733 -1.114 -0.809", "O 0.752 1.382 -0.059", "O -1.586 0.143 -0.066", "O -1.103 0.921 2.431", "Hf 0.150 2.344 -1.732", "O -1.096 -1.899 1.931", "Zr -2.371 -0.683 -1.715", "O -1.080 0.779 -2.708", "O 1.577 0.908 2.504", "Zr -2.277 1.921 1.027", "O -1.759 -2.505 -0.843", "O 1.432 0.888 -2.710", "Zr 2.666 -0.658 -1.674", "O 1.572 -2.027 2.041", "Hf 0.140 -2.925 -1.660", "O -1.721 2.796 -0.810", "O 3.406 0.165 -0.014", "Zr 2.714 1.912 1.033", "O -1.118 -1.728 -3.159"]}, "notes_on_the_results": {"doubts": ["By symmetry the defect's site is alike in both domains, so the 0.03 eV between them comes from the cell's size, the walls' potential or a missed form."]}, "run_times": ["r²SCAN+rVV10 relaxation of the unit cell in our DFT code, with starts or steps proposed by the learned potential PET-MAD, and its Berry phases (12 atoms): 55 s on 8 vCPUs (AMD EPYC).", "r²SCAN+rVV10 relaxations and elastic bands of a clean wall in our DFT code, with starts or steps proposed by the learned potential PET-MAD (84 atoms): 2,424 s on 8 vCPUs (AMD EPYC).", "r²SCAN+rVV10 single points in our DFT code, with a search for lower electronic states (84 atoms): 437 s on 8 vCPUs (AMD EPYC).", "r²SCAN+rVV10 relaxations and elastic bands of the clean wall in the defect's cell, in our DFT code, with starts or steps proposed by the learned potential PET-MAD (168 atoms): 2,375 s on 16 vCPUs (AMD EPYC).", "r²SCAN+rVV10 relaxations of the defect with the wall at one place, in our DFT code, with starts or steps proposed by the learned potential PET-MAD, 6 runs (168 atoms): 268 to 732 s each on 16 vCPUs (AMD EPYC, Intel Xeon).", "r²SCAN+rVV10 relaxations in our DFT code, where the defect's forms at the wall's places differed, from each other's: 6 s on 16 vCPUs (AMD EPYC).", "a search by the learned potential PET-MAD for forms of the defect with one anion moved far, and r²SCAN+rVV10 relaxations in our DFT code of any low ones, 6 runs: 74 to 114 s each on 16 vCPUs (Intel Xeon).", "r²SCAN+rVV10 elastic bands of one step of the wall, in our DFT code, with starts or steps proposed by the learned potential PET-MAD, 3 runs (168 atoms): 1,093 to 1,821 s each on 16 vCPUs (AMD EPYC, Intel Xeon).", "r²SCAN+rVV10 single points in our DFT code, with a search for lower electronic states, 2 runs (168 atoms): 890 to 2,057 s each on 16 vCPUs (AMD EPYC, Intel Xeon).", "r²SCAN relaxation of the unit cell in our DFT code, with starts or steps proposed by the learned potential PET-MAD, and its Berry phases (12 atoms): 61 s on 8 vCPUs (AMD EPYC).", "r²SCAN single points in our DFT code, with a search for lower electronic states, 2 runs (168 atoms): 510 to 1,705 s each on 16 vCPUs (AMD EPYC).", "PBEsol relaxation of the unit cell in our DFT code, with starts or steps proposed by the learned potential PET-MAD, and its Berry phases (12 atoms): 62 s on 8 vCPUs (AMD EPYC).", "PBEsol single points in our DFT code, with a search for lower electronic states, 2 runs (168 atoms): 117 to 397 s each on 16 vCPUs (AMD EPYC).", "LDA relaxation of the unit cell in our DFT code, with starts or steps proposed by the learned potential PET-MAD, and its Berry phases (12 atoms): 55 s on 8 vCPUs (AMD EPYC).", "LDA single points in our DFT code, with a search for lower electronic states, 2 runs (168 atoms): 130 to 294 s each on 16 vCPUs (AMD EPYC).", "HSE06 relaxation of the unit cell in our DFT code, with starts or steps proposed by the learned potential PET-MAD (12 atoms): 60 s on 8 vCPUs (AMD EPYC).", "HSE06 single points in our DFT code, with a search for lower electronic states (168 atoms): 93 s on one H200.", "HSE06 single points in our DFT code, with a search for lower electronic states (168 atoms): 8,947 s on 16 vCPUs (AMD EPYC)."]}